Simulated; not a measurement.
{"formula": "BiOI", "space_group": "P4/nmm", "property": "the band gap in LAK, TASK, mTASK or HLE17, semilocal stand-ins for a hybrid", "method": {"name": "a meta-GGA made for gaps, starting from the crystal as relaxed in r²SCAN+rVV10", "program": "VASP 6.6.1", "settings": {"functional": "LAK"}, "run_in": "LAK", "in_general": "Each meta-GGA is self-consistent on the ground state's structure and magnetic order, without spin–orbit coupling. In our tests against measured gaps, mean errors for s–p semiconductors and wide-gap insulators were: TASK +0.1 and −0.5 eV, mTASK +0.4 and +0.5, LAK −0.2 and −2.4, HLE17 −0.3 and −1.7, and r²SCAN −0.6 and −2.5. All were low for oxides with empty d shells, and TASK averaged −0.7 in oxides and fluorides. VASP gives the levels, and our own scripts find the band edges. Any check in GPAW calls Libxc through a wrapper of our own for LAK and HLE17, and makes some of its PAW files afresh."}, "values": {"band_gap_in_LAK_in_eV": 2.11, "excess_of_the_least_direct_gap_over_the_band_gap_in_LAK_in_eV": 0.27}, "structure": {"origin_choice": 2, "cell": {"a": 3.99, "c": 9.239}, "sites": [["Bi", "2c", 0.25, 0.25, 0.1319], ["O", "2a", 0.75, 0.25, 0], ["I", "2c", 0.25, 0.25, 0.6689]], "relaxed_in": "r²SCAN+rVV10", "starting_structure": "a measured one from the Crystallography Open Database"}, "notes_on_the_results": {"notes": ["Band gap in LAK, by VASP, on the structure that r²SCAN+rVV10 gave: 2.11 eV, indirect, from a point near k = (0.42, 0, 0.5) to Z. The least direct gap is 2.38 eV, at Z. Here k is in the reciprocal axes of the conventional cell.", "Band gap in r²SCAN+rVV10 itself, by our DFT code in the ground state: 1.90 eV, indirect, from a point near k = (0.42, 0, 0.5) to Z."]}, "run_times": {"this_calculation": ["VASP, LAK ground state and band-edge search (6 atoms, 64 k-points): 99 s on 16 vCPUs (Intel Xeon)."]}}